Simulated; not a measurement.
{"material": "amorphous SiO₂/largely crystalline HfO₂ with an oxide layer of 50% Ge and 50% Lu, at 10.9×10¹⁴ cations/cm²", "family": "thinner and thicker dipole layers between amorphous silica and largely crystalline hafnia", "design": {"dopant": "Ge", "codopant": "Lu", "share": 50, "cations": 12}, "added_cations_1e14_per_cm2": {"Ge": 5.44, "Lu": 5.44}, "method": "Learned potentials made this structure. NEP89 quenched the two films, and PET-MAD relaxed them, and then, with every mass set to 25 u, melted the middle of the stack at 5000 K, held it at 3200 K for 4.5 ps, cooled it to 1400 K in 9 ps and then to 100 K, and relaxed it. r²SCAN at 500 eV (PAW, Γ point, dipole correction) then relaxed it for up to 12 steps, towards 0.12 eV/Å. Atoms tagged 0 stayed where the potentials put them, and those tagged 2 moved as one body. The undoped stacks' and crystalline oxides' values were calculated beforehand in the DFT code, with the same PAW files. A threshold shift is the vacuum step of a blank, which is the same stack with a layer of HfO₂, less this stack's. The blank's layer has as many cations as this one. What HSE06 adds to the blank is taken from a blank with eight. No cell was tested for whether bonds still join the silica to the hafnia.", "check_against_measurements": "At this dose the method failed its check. With La, Al and Y, mean shifts from the blank were 0.37 V off, where predicting no shift gives 0.29, though the three came out in the measured order. From the stack with no layer, which wasn't the check's zero, they were 0.20 V off. The measured values were interpolated or scaled from other doses, and the other elements and quantities are unchecked at this one. No measured shift was compared for Ge. No measured shift was compared for Lu.", "limits": "There is no silicon channel, gate metal or fixed charge, and the layer was put at the interface by hand. The potentials have no explicit long-range electrostatics. PET-MAD's energies favour large dipoles more than r²SCAN's do, so it probably exaggerates differences between layers. The slab's free faces can set its gap. The melt's height is fixed by an assumed volume for each oxide, which the added thickness mostly repeats.", "note": "This is one small glass. Its step scatters from glass to glass by 0.6 to 1.2 V, depending on the layer, so only the mean of many is a prediction. A state's shares are as the DFT code divides it among the atoms, and another division would give other shares.", "zero_of_the_shifts": "The blank only adds HfO₂ to HfO₂, which should shift nothing, yet its vacuum step lies 0.41 ± 0.05 V from that of the stack with no layer, for an unknown cause. So the zero of these shifts is unsure by about that much, and those from the blank were mostly more negative than the measured ones. This layer's mean shift is negative from the blank and positive from the stack with no layer, so the calculation doesn't show which way it moves a threshold.", "threshold_shift_of_all_cells_V": {"mean": -0.181, "standard_error": 0.082, "cells": 127, "mean_from_the_stack_with_no_layer": 0.219}, "r2SCAN": {"vacuum_step_hafnia_less_silica_eV": -3.182, "slab_gap_eV": 3.075, "highest_filled_state_shares": {"O": 0.88, "Si": 0.03, "Hf": 0.0, "Lu": 0.08, "Ge": 0.0}, "lowest_empty_state_shares": {"O": 0.52, "Si": 0.0, "Hf": 0.28, "Lu": 0.02, "Ge": 0.18}, "threshold_shift_V": 1.312, "largest_force_left_eV_per_angstrom": 0.063, "dopants": {"Ge": {"effective_coordination_number": 4.14, "oxygen_bond_angstrom": 1.789, "share_of_its_oxygens_on_Si": 0.35, "share_of_its_oxygens_on_Hf": 0.52}, "Lu": {"effective_coordination_number": 5.3, "oxygen_bond_angstrom": 2.206, "share_of_its_oxygens_on_Si": 0.25, "share_of_its_oxygens_on_Hf": 0.62}}, "Si_O_Si_bridges": 41, "oxygens_on_one_Si": 14, "O_O_bonds": 0}, "structure_from_the_learned_potentials": {"cell_angstrom": [10.5, 10.5, 30.0], "elements": "O Si Si O Si Si O O O O O O O O Si Si O Si O O Si O Si O O O O O O O O O Si Si Si Si O Si O O O O O O O O O Si Si Si O O Si O Si Si Si O O Si O Si O O O O O O O O Si O O O O Hf O Hf Hf O O Hf O O Hf O O O O O O O O O Hf O O O O Hf Hf O Hf Hf Hf O O Hf O Hf O O Hf Hf Hf O Hf O Hf Hf O Hf O O O O O O O O O O O O Hf O O Hf O O Hf Hf O O Lu Ge O O O O Lu O O O Lu Ge O Lu O Ge O Ge O O O Lu O O O O O O O Ge Lu O Ge", "tags": "001111010100100111101010100001111000001110011111100001000101111000001001212112212111211222221112121212211222212222211212111111122121111222211212111111111111111111111111111111111", "positions_angstrom": [[3.792, 8.636, 7.502], [7.759, 6.128, 5.769], [9.679, 1.16, 9.298], [5.027, 9.981, 12.161], [10.436, 8.761, 8.744], [5.536, 9.577, 13.637], [2.529, 9.743, 5.573], [4.063, 5.037, 9.679], [0.84, 8.974, 7.376], [9.582, 7.421, 8.671], [9.82, 1.981, 7.905], [0.315, 0.647, 5.885], [0.804, 8.597, 10.136], [5.934, 2.507, 5.479], [5.158, 8.145, 8.243], [4.897, 10.016, 10.536], [5.59, 5.954, 13.555], [3.178, 1.264, 8.899], [1.048, 6.935, 12.385], [5.305, 6.587, 7.861], [9.466, 3.369, 13.29], [7.894, 6.068, 7.38], [3.079, 3.985, 10.419], [7.062, 10.428, 5.433], [6.147, 0.374, 9.995], [6.581, 5.103, 5.321], [7.075, 1.338, 7.631], [5.059, 8.904, 5.196], [7.426, 7.683, 5.36], [5.027, 8.534, 9.82], [9.864, 3.306, 14.853], [9.122, 8.183, 12.247], [2.797, 3.152, 13.104], [0.003, 4.905, 5.908], [1.467, 10.311, 6.658], [2.9, 5.617, 5.702], [6.392, 8.9, 7.501], [5.436, 4.038, 5.786], [3.754, 3.464, 11.812], [1.753, 1.99, 12.609], [8.506, 1.828, 10.121], [0.161, 3.307, 5.755], [8.515, 2.015, 5.582], [6.113, 2.992, 9.663], [2.022, 4.584, 13.392], [0.461, 1.209, 10.365], [2.741, 2.724, 9.473], [0.536, 1.123, 11.984], [6.08, 1.59, 8.894], [7.073, 1.446, 6.012], [10.377, 5.223, 7.507], [4.625, 1.343, 8.21], [3.629, 8.592, 5.866], [8.753, 5.07, 9.664], [6.535, 8.962, 5.862], [9.963, 1.967, 6.284], [4.356, 5.309, 8.126], [10.158, 4.572, 12.447], [9.2, 5.596, 5.187], [1.111, 5.311, 12.243], [3.449, 0.191, 10.132], [8.374, 7.995, 13.688], [9.507, 10.082, 8.918], [1.372, 5.433, 5.234], [4.016, 4.548, 5.115], [2.956, 5.472, 7.327], [5.168, 4.098, 7.401], [2.117, 0.875, 7.731], [7.844, 3.81, 13.016], [3.246, 7.139, 5.294], [9.157, 5.873, 8.36], [9.242, 8.702, 14.865], [4.286, 7.502, 24.885], [5.955, 9.408, 19.145], [0.789, 10.317, 24.84], [7.73, 8.192, 19.483], [0.563, 1.237, 21.0], [0.788, 3.697, 23.35], [4.289, 8.948, 23.363], [0.12, 3.219, 17.414], [6.041, 5.112, 22.869], [2.686, 5.33, 20.687], [7.795, 3.926, 21.251], [6.641, 4.165, 19.107], [4.288, 3.696, 23.352], [2.296, 4.076, 19.045], [7.416, 9.113, 21.23], [6.04, 10.362, 22.879], [0.788, 5.062, 24.825], [7.786, 10.316, 24.84], [7.79, 5.063, 24.825], [2.539, 5.111, 22.869], [4.02, 8.775, 17.442], [7.843, 6.528, 20.872], [0.634, 2.794, 19.515], [7.786, 2.258, 24.881], [1.029, 5.798, 16.686], [7.786, 7.503, 24.884], [9.684, 4.391, 19.344], [6.037, 6.358, 24.455], [9.54, 9.716, 16.505], [4.286, 2.256, 24.883], [0.788, 8.95, 23.365], [2.453, 0.164, 20.836], [9.872, 5.322, 17.571], [2.539, 2.582, 23.068], [9.538, 7.836, 23.074], [7.788, 8.95, 23.364], [9.537, 10.362, 22.884], [6.081, 5.405, 20.707], [6.037, 7.835, 23.072], [2.538, 10.363, 22.881], [9.537, 6.357, 24.455], [9.536, 1.115, 24.464], [2.538, 6.358, 24.455], [0.592, 9.05, 17.603], [2.814, 5.296, 17.276], [0.788, 2.259, 24.88], [9.65, 5.608, 20.864], [6.038, 1.111, 24.462], [4.281, 9.231, 21.186], [0.604, 8.332, 19.544], [2.984, 6.533, 18.82], [4.171, 1.216, 20.802], [0.852, 3.987, 21.215], [6.071, 6.828, 19.019], [6.43, 4.092, 15.367], [9.537, 2.583, 23.07], [4.292, 10.314, 24.837], [6.285, 1.668, 19.39], [4.289, 5.062, 24.826], [4.343, 6.554, 20.916], [0.938, 6.572, 20.668], [0.978, 9.174, 21.322], [4.295, 8.079, 19.411], [9.539, 5.111, 22.868], [6.036, 2.583, 23.069], [7.787, 3.698, 23.351], [2.539, 7.837, 23.073], [4.348, 4.021, 20.983], [5.952, 0.141, 20.815], [2.538, 1.113, 24.463], [9.54, 6.997, 18.969], [0.788, 7.503, 24.884], [5.096, 2.313, 15.64], [7.049, 5.094, 14.073], [0.8, 0.746, 16.114], [6.932, 8.736, 13.55], [5.694, 0.216, 14.811], [1.723, 4.823, 10.816], [7.752, 3.607, 10.644], [4.387, 8.533, 14.218], [3.56, 2.684, 14.412], [0.64, 10.056, 12.476], [6.239, 5.389, 17.225], [0.292, 8.444, 11.793], [3.792, 6.09, 15.782], [4.243, 2.546, 19.035], [8.229, 5.464, 16.716], [7.618, 2.694, 19.943], [8.747, 1.09, 16.344], [4.926, 7.0, 14.845], [9.19, 1.917, 19.483], [9.459, 9.6, 19.848], [9.707, 1.906, 12.632], [5.848, 9.549, 16.851], [4.419, 3.909, 17.3], [2.157, 1.402, 19.017], [7.799, 1.216, 21.327], [6.11, 7.375, 16.091], [7.968, 9.048, 17.544], [2.484, 9.268, 19.349], [4.41, 1.042, 17.242], [9.411, 0.508, 20.985], [2.496, 10.366, 17.396], [8.24, 6.385, 14.004], [10.166, 2.104, 16.133]]}, "structure_after_r2SCAN": {"cell_angstrom": [10.5, 10.5, 30.0], "elements": "O Si Si O Si Si O O O O O O O O Si Si O Si O O Si O Si O O O O O O O O O Si Si Si Si O Si O O O O O O O O O Si Si Si O O Si O Si Si Si O O Si O Si O O O O O O O O Si O O O O Hf O Hf Hf O O Hf O O Hf O O O O O O O O O Hf O O O O Hf Hf O Hf Hf Hf O O Hf O Hf O O Hf Hf Hf O Hf O Hf Hf O Hf O O O O O O O O O O O O Hf O O Hf O O Hf Hf O O Lu Ge O O O O Lu O O O Lu Ge O Lu O Ge O Ge O O O Lu O O O O O O O Ge Lu O Ge", "tags": "001111010100100111101010100001111000001110011111100001000101111000001001212112212111211222221112121212211222212222211212111111122121111222211212111111111111111111111111111111111", "positions_angstrom": [[3.792, 8.636, 7.502], [7.759, 6.128, 5.769], [9.718, 1.132, 9.289], [4.999, 9.929, 12.112], [10.456, 8.731, 8.731], [5.568, 9.348, 13.481], [2.529, 9.743, 5.573], [4.102, 5.03, 9.686], [0.84, 8.974, 7.376], [9.565, 7.419, 8.679], [9.82, 1.981, 7.905], [0.315, 0.647, 5.885], [0.896, 8.497, 10.071], [5.934, 2.507, 5.479], [5.158, 8.145, 8.243], [4.887, 9.996, 10.49], [5.66, 5.679, 13.378], [3.179, 1.252, 8.884], [1.071, 6.797, 12.401], [5.305, 6.587, 7.861], [9.538, 3.155, 13.185], [7.894, 6.068, 7.38], [3.137, 3.946, 10.392], [7.062, 10.428, 5.433], [6.144, 0.363, 9.987], [6.581, 5.103, 5.321], [7.075, 1.338, 7.631], [5.059, 8.904, 5.196], [7.426, 7.683, 5.36], [5.027, 8.51, 9.819], [9.892, 3.137, 14.769], [9.173, 8.033, 12.042], [2.85, 3.014, 13.034], [0.003, 4.905, 5.908], [1.467, 10.311, 6.658], [2.9, 5.617, 5.702], [6.392, 8.9, 7.501], [5.436, 4.038, 5.786], [3.812, 3.384, 11.772], [1.852, 1.824, 12.548], [8.569, 1.801, 10.151], [0.161, 3.307, 5.755], [8.515, 2.015, 5.582], [6.114, 2.972, 9.648], [2.055, 4.424, 13.38], [0.53, 1.128, 10.326], [2.752, 2.714, 9.442], [0.638, 0.948, 11.929], [6.076, 1.572, 8.882], [7.073, 1.446, 6.012], [10.377, 5.223, 7.507], [4.625, 1.343, 8.21], [3.629, 8.592, 5.866], [8.785, 5.078, 9.673], [6.535, 8.962, 5.862], [9.963, 1.967, 6.284], [4.356, 5.309, 8.126], [10.223, 4.371, 12.375], [9.2, 5.596, 5.187], [1.151, 5.177, 12.233], [3.44, 0.177, 10.113], [8.398, 7.789, 13.447], [9.533, 10.051, 8.944], [1.372, 5.433, 5.234], [4.016, 4.548, 5.115], [2.956, 5.472, 7.327], [5.168, 4.098, 7.401], [2.117, 0.875, 7.731], [7.918, 3.568, 12.926], [3.246, 7.139, 5.294], [9.157, 5.873, 8.36], [9.237, 8.484, 14.654], [4.306, 7.241, 24.642], [5.978, 9.134, 18.926], [0.809, 10.056, 24.597], [7.755, 7.914, 19.261], [0.573, 0.957, 20.767], [0.808, 3.436, 23.107], [4.309, 8.687, 23.12], [0.187, 2.927, 17.22], [6.061, 4.851, 22.625], [2.727, 5.044, 20.436], [7.813, 3.647, 21.02], [6.739, 3.92, 18.864], [4.308, 3.435, 23.109], [2.337, 3.758, 18.819], [7.44, 8.846, 20.996], [6.06, 10.101, 22.635], [0.808, 4.801, 24.582], [7.806, 10.055, 24.596], [7.81, 4.802, 24.582], [2.559, 4.85, 22.626], [4.054, 8.475, 17.217], [7.875, 6.25, 20.643], [0.655, 2.51, 19.289], [7.806, 1.997, 24.638], [1.076, 5.535, 16.499], [7.806, 7.242, 24.641], [9.726, 4.12, 19.105], [6.057, 6.097, 24.212], [9.557, 9.463, 16.29], [4.306, 1.995, 24.64], [0.808, 8.689, 23.122], [2.471, -0.136, 20.59], [9.897, 5.03, 17.317], [2.559, 2.321, 22.825], [9.558, 7.574, 22.83], [7.808, 8.688, 23.121], [9.557, 10.101, 22.64], [6.108, 5.133, 20.473], [6.057, 7.574, 22.829], [2.558, 10.102, 22.638], [9.557, 6.096, 24.212], [9.556, 0.854, 24.221], [2.558, 6.097, 24.212], [0.604, 8.766, 17.372], [2.858, 4.969, 17.033], [0.808, 1.998, 24.637], [9.686, 5.337, 20.611], [6.058, 0.85, 24.219], [4.298, 8.956, 20.952], [0.613, 8.054, 19.298], [3.084, 6.189, 18.575], [4.181, 0.928, 20.586], [0.875, 3.717, 20.98], [6.095, 6.555, 18.803], [6.484, 3.837, 15.198], [9.557, 2.322, 22.826], [4.312, 10.053, 24.594], [6.286, 1.42, 19.174], [4.309, 4.801, 24.582], [4.365, 6.283, 20.703], [0.99, 6.29, 20.398], [0.995, 8.894, 21.082], [4.321, 7.794, 19.175], [9.559, 4.85, 22.625], [6.056, 2.322, 22.826], [7.807, 3.436, 23.108], [2.559, 7.576, 22.83], [4.39, 3.746, 20.746], [5.973, -0.122, 20.579], [2.558, 0.852, 24.22], [9.561, 6.71, 18.745], [0.808, 7.242, 24.641], [5.176, 2.052, 15.487], [7.138, 4.87, 13.937], [0.806, 0.471, 15.913], [6.944, 8.502, 13.306], [5.757, -0.066, 14.699], [1.784, 4.761, 10.808], [7.773, 3.589, 10.594], [4.43, 8.263, 14.015], [3.616, 2.524, 14.339], [0.747, 9.883, 12.418], [6.248, 5.128, 17.013], [0.373, 8.292, 11.707], [3.912, 5.813, 15.632], [4.206, 2.224, 18.796], [8.251, 5.241, 16.484], [7.634, 2.442, 19.686], [8.754, 0.844, 16.161], [4.992, 6.74, 14.639], [9.202, 1.65, 19.242], [9.476, 9.326, 19.622], [9.814, 1.663, 12.643], [5.897, 9.26, 16.645], [4.49, 3.607, 17.107], [2.172, 1.089, 18.79], [7.816, 0.947, 21.093], [6.185, 7.129, 15.872], [8.011, 8.78, 17.344], [2.505, 8.957, 19.11], [4.419, 0.751, 17.06], [9.419, 0.244, 20.739], [2.52, 10.064, 17.149], [8.291, 6.179, 13.756], [10.184, 1.834, 15.935]]}, "run_times": ["melt and quench of 2 cells with the learned potential PET-MAD, 64 runs (177 atoms): 4,263 to 6,006 s each on 4 vCPUs (AMD EPYC).", "r²SCAN relaxation, 127 runs (177 atoms): 154 to 1,325 s each on 16 vCPUs (AMD EPYC, Intel Xeon).", "HSE06 single point, 4 runs (177 atoms): 616 to 988 s each on 16 vCPUs (AMD EPYC, Intel Xeon).", "r²SCAN relaxation (177 atoms): 655 s on 16 vCPUs (Intel Xeon)."]}